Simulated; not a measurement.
{"formula": "K3AmO4", "space_group": "P2/c", "property": "orbital make-up of the electronic states", "method": {"name": "r²SCAN, with Löwdin's projections of the states", "program": "our DFT code", "known_error": "In our tests on 61 crystals, our DFT code and VASP agreed within 0.05 eV on a centre and 1 point on a share nine times in ten, but another choice of orbitals often changes a share by 10 to 60% of itself, and typically moves a centre by 0.1 eV, or by 0.3 for an early metal's d and 0.7 for a metal's p."}, "notes": ["Our DFT code projects the states on free atoms' orbitals, made orthogonal by Löwdin's method, and our own script averages over energy, so counts and shares are approximate.", "A shell's centre is the mean energy of the middle 80% of its filled states, over all its element's atoms, and its marks are the means around their 10% and 90% points. Its count includes its share of the bonds, so a formally empty shell has one too.", "What a shell has below the lowest energy that is counted, as in the 2s bands of N, O and F, is left out, so its count can be short.", "Energies are from the valence-band top, and states are counted down to −12 eV, or −17 for K 3p. A shell may have gaps between its marks, so its centre is a mean and needn't be a level. Weight in a distant band can pull a mark far out, and the centre too.", "In reality the 5f states of Am are much changed by spin–orbit coupling and by correlation, which are left out, so their figures are only a rough guide.", "The shares of the highest filled and the lowest empty state are means over any states that are degenerate with them. Those within 0.3 eV can differ, since a flatter band nearby can outweigh that state.", "The rest of the states lies in shells that aren't named, such as most elements' outer s, or in no orbital, as between the atoms. Most metals' empty p shells aren't projected on, so their neighbours' counts and shares take in part of that weight.", "The d shell of Am is wide enough to take in part of the neighbours' states, so its weight in the filled states can be too high.", "The remaining notes are on the crystal's structure and ground state.", "Nearly all the compounds of Am from which the hull is built are copies of like elements' compounds, so a missing competing phase is likelier than usual.", "A partly filled 5f shell has several states in r²SCAN, and a calculation can end in one that is up to 0.1 eV per atom above the lowest, with another gap and another ranking of the magnetic orders. In our tests against measurement, r²SCAN bound trivalent americium too weakly, by about 0.8 eV for each Am atom, and tetravalent by 0.4. So it can make americium divalent where it really isn't.", "r²SCAN puts the filled 5f levels of americium too high and the empty ones too low, so the real gap may be much wider than r²SCAN's, as it was by 1.5 to 2 eV in our tests of three dioxides.", "r²SCAN can choose the wrong magnetic order, or give one to a crystal that really has none."], "caution": "The crystal's structure or ground state is in some doubt; see the notes after the results.", "structure": {"cell": {"a": 6.525, "b": 7.412, "c": 6.172, "beta": 109.32}, "sites": [["K", "2e", 0, 0.1205, 0.25], ["K", "2e", 0, 0.6302, 0.25], ["K", "2f", 0.5, 0.3858, 0.25], ["Am", "2f", 0.5, 0.886, 0.25], ["O", "4g", 0.2937, 0.3102, 0.5619], ["O", "4g", 0.3174, 0.09, 0.0062]], "relaxed_in": "r²SCAN", "starting_structure": "a guess, made by putting other elements into another crystal's structure, with its cell estimated from like compounds, by learned potentials and a fit to DFT's volumes"}, "values": {"filled_shells": {"K 3p": {"electrons_per_atom": 5.9, "centre_eV": -12.96, "lower_mark_eV": -13.8, "upper_mark_eV": -12.4}, "Am 6d": {"electrons_per_atom": 1.5, "centre_eV": -2.95, "lower_mark_eV": -3.6, "upper_mark_eV": -1.9}, "Am 5f": {"electrons_per_atom": 5.8, "centre_eV": -1.37, "lower_mark_eV": -2.7, "upper_mark_eV": -0.2}, "O 2p": {"electrons_per_atom": 4.8, "centre_eV": -2.18, "lower_mark_eV": -3.4, "upper_mark_eV": -1.0}}, "shares_within_0.3_eV_of_the_valence_band_top_percent": {"Am 5f": 55, "O 2p": 40, "Am 6d": 1, "the rest": 4}, "shares_within_0.3_eV_of_the_conduction_band_bottom_percent": {"Am 5f": 67, "O 2p": 26, "Am 6d": 2, "the rest": 5}, "shares_of_the_highest_filled_state_percent": {"Am 5f": 50, "O 2p": 47, "Am 6d": 1, "the rest": 3}, "shares_of_the_lowest_empty_state_percent": {"Am 5f": 71, "O 2p": 23, "Am 6d": 1, "the rest": 4}, "other_spins_edge_below_the_valence_band_top_eV": 1.05, "other_spins_edge_above_the_conduction_band_bottom_eV": 2.22, "top_and_bottom_have_opposite_spins": false}, "ground_state": {"method": "r²SCAN", "program": "our DFT code", "energy_above_hull_meV_per_atom": 0, "magnetic_order": "ferromagnetic", "kind_of_order_is_decided_in_this_method": false}, "notes_on_the_results": {"notes": ["The highest energy at which K 3p holds most of the states is −12.22 eV, and the next band begins 8.55 eV above that.", "The remaining notes are on the crystal's structure and ground state.", "The ground state's moments on americium are the spins alone, without the orbital moments that spin–orbit coupling brings. The real moments on americium, and their order, may be quite different, or they may vanish.", "The magnetic order is undecided, since the lowest states are too close to rank with confidence."]}, "run_times": {"this_property": ["Our DFT code, r²SCAN single point with density of states (16 atoms, 100 k-points, 720-point k-mesh for the density of states, spin-polarised): 63 s on 16 vCPUs (AMD EPYC)."]}}